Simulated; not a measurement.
{"formula": "Pd4BiAs", "space_group": "P2_1/m", "property": "Bader charges", "method": {"name": "r²SCAN, with Bader's analysis of the density", "program": "our DFT code", "known_error": "In our tests on over 100 crystals, our DFT code's and VASP's mean charges of an element differed by 0.01 e in the median, and by about 0.3 e at most, in perchlorates, where our DFT code's match a calculation with all the electrons."}, "notes": ["Sites are numbered by element in the order of the structure's list, and are given only where an element's atoms differ by 0.05 e or more.", "A Bader charge is not an oxidation state: in a salt it's usually smaller, and in an alloy it also counts how the atoms share the space.", "Our own script averages the atoms' charges, and gives any maximum of the density on a bond between two like atoms of a non-metal or metalloid to those atoms.", "Electrons between the atoms, as in an electride, count as an atom's unless the density has a maximum there.", "The values leave out spin–orbit coupling."], "values": {"mean_charges_e": {"Pd": -0.16, "Bi": 0.45, "As": 0.19}, "charges_of_unlike_sites_e": {"Pd1": -0.07, "Pd2": -0.25, "Pd3": -0.16}, "mean_basin_volumes_Å3": {"Pd": 17.0, "Bi": 21.9, "As": 14.4}}, "structure": {"cell": {"a": 4.65, "b": 5.85, "c": 7.742, "beta": 97.96}, "sites": [["Pd", "2e", 0.1581, 0.25, 0.0664], ["Pd", "2e", 0.7893, 0.25, 0.6546], ["Pd", "4f", 0.3091, 0.511, 0.7674], ["Bi", "2e", 0.2375, 0.25, 0.4325], ["As", "2e", 0.6491, 0.25, 0.9508]], "relaxed_in": "r²SCAN", "starting_structure": "a calculated one from the Alexandria database"}, "ground_state": {"method": "r²SCAN", "program": "our DFT code", "energy_above_hull_meV_per_atom": 83, "magnetic_order": "none"}, "run_times": {"this_property": ["Our DFT code, r²SCAN single point with Bader charges (12 atoms, 440 k-points): 42 s on 16 vCPUs (Intel Xeon)."]}}